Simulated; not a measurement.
{"formula": "LaCdTl", "space_group": "P6_3/mmc", "property": "electric field gradients and quadrupole couplings", "method": {"name": "r²SCAN", "program": "dft", "known_error": "In our tests on 74 crystals, none a known magnet or with a U, 83 quadrupole couplings lay typically 10% from the measured ones, but small ones can be far off, and in four salts with nearly degenerate d orbitals Fe's Mössbauer splittings were mostly 1.6 to 3 times too large."}, "notes": ["The gradients are for atoms at rest. Vzz is the tensor's principal value of largest size. A coupling is the size of eQVzz/h, for the isotope's tabulated quadrupole moment Q (Stone, IAEA, INDC(NDS)-0833, 2021).", "Spin–orbit coupling is left out, which can move the gradients at and beside Tl. In our tests it moved some heavy elements' by next to nothing, and Bi's in Bi₂Se₃ by over half.", "We haven't compared a gradient at Tl with measurement, so the known error doesn't cover it.", "The gradients are those of the magnetic state, whose order, uneven filling of the orbitals or slight distortion can give a site a gradient or an asymmetry that the structure's symmetry forbids. Where it makes a site's atoms differ, the largest is given. An NQR line leaves out the hyperfine field of that order, which would split it.", "The remaining notes are on the crystal's structure and ground state.", "A real form can lie above another if it is made at high pressure or temperature. DFT can also misrank two forms, as r²SCAN puts rutile above anatase, and hcp Co above bcc."], "caution": "Some of these results are doubtful; see the notes after them.", "structure": {"cell": {"a": 5.012, "c": 7.811}, "sites": [["La", "2a", 0, 0, 0], ["Cd", "2c", "1/3", "2/3", 0.25], ["Tl", "2d", "1/3", "2/3", 0.75]], "relaxed_in": "r²SCAN", "starting_structure": "a calculated one from the Materials Project"}, "values": {"sites": {"La": {"Vzz_1e21_V_per_m2": -1.03, "asymmetry": 0.0, "Vzz_axis": "along c (towards a neighbouring La)", "isotope": "139La", "quadrupole_coupling_size_MHz": 5.15, "highest_NQR_line_MHz": 1.1}, "Cd": {"Vzz_1e21_V_per_m2": 9.8, "asymmetry": 0.0}, "Tl": {"Vzz_1e21_V_per_m2": 10.4, "asymmetry": 0.0}}}, "ground_state": {"method": "r²SCAN", "program": "dft", "energy_above_hull_meV_per_atom": 57, "magnetic_order": "ferromagnetic"}, "notes_on_the_results": {"notes": ["At Cd and Tl, a coarser mesh of k-points may change the gradient by up to a quarter, or by 0.04 × 10²¹ V/m² where it is small.", "The remaining notes are on the crystal's structure and ground state.", "The crystal lies 57 meV per atom above another structure of this formula, one from OQMD in space group P6_3mc.", "DFT often gives a metal weak moments that the real one lacks, so this one's may not be real."]}, "run_times": {"this_property": ["r²SCAN single point with electric field gradients, 2 runs (6 atoms, spin-polarised): 26 s (1,352 k-points) and 1.7 min (2,816 k-points) on 16 vCPUs (AMD EPYC)."]}}